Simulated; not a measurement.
{"series": "Single impacts of Ar on chlorinated monoclinic HfO₂(-111), with 2.3 terminal Cl and 6.9 bridging Cl per nm², along the normal, aimed at point 1 of an evenly scattered sequence", "what_changes": "the impact's energy", "about": "These values are gathered from the members' own records, and the series may have further members that aren't given here. A pair of members is compared in the methods that have both. The methods disagree on it if two put it in opposite orders, each by more than any stated margin, and it's otherwise too close to tell if one is within that margin. Signs are counted likewise. A percentage is null where the mean size is within the margin. Agreement between methods doesn't show that they're right.", "quantities": [{"quantity": "the share of its energy that the projectile takes away, in %", "methods_and_checks": ["Each value is from one trajectory of a neutral atom into a slab at rest, by Born–Oppenheimer dynamics in VASP in the functional that is named. It hasn't been checked against measurements. The periodic cells are small, which can change what leaves and the damage. Such cells were tested against much larger ones with Ar, on a learned potential. Where either cell lost an atom off its top, both lost as many in about 70%. The counts of broken bonds differed by 28% of their mean. Bonds are judged by distance."], "members": [{"member": "15 eV", "note": "In r²SCAN: The Ar is reflected, and keeps 2.99 eV (19.9% of its energy). Nothing else leaves within 577 fs. No bond is left broken or new. Its own record lists a doubt.", "r²SCAN": 19.9}, {"member": "25 eV", "note": "In r²SCAN: The Ar is reflected, and keeps 2.40 eV (9.6% of its energy). Nothing else leaves within 562 fs. No bond is left broken or new. Its own record lists a doubt.", "r²SCAN": 9.6}, {"member": "50 eV", "note": "In r²SCAN: The Ar is reflected, and keeps 0.72 eV (1.4% of its energy). Nothing else leaves within 707 fs. No bond is left broken or new. Its own record lists a doubt.", "r²SCAN": 1.4}]}, {"quantity": "the projectile's greatest depth beneath the host's highest atom, in Å", "methods_and_checks": ["Each value is from one trajectory of a neutral atom into a slab at rest, by Born–Oppenheimer dynamics in VASP in the functional that is named. It hasn't been checked against measurements."], "members": [{"member": "15 eV", "note": "Its own record lists a doubt.", "r²SCAN": -1.11}, {"member": "25 eV", "note": "Its own record lists a doubt.", "r²SCAN": -0.57}, {"member": "50 eV", "note": "Its own record lists a doubt.", "r²SCAN": 1.04}]}, {"quantity": "the greatest kinetic energy of any of the slab's atoms, in eV", "methods_and_checks": ["Each value is from one trajectory of a neutral atom into a slab at rest, by Born–Oppenheimer dynamics in VASP in the functional that is named. It hasn't been checked against measurements."], "members": [{"member": "15 eV", "note": "Its own record lists a doubt.", "r²SCAN": 2.48}, {"member": "25 eV", "note": "Its own record lists a doubt.", "r²SCAN": 5.39}, {"member": "50 eV", "note": "Its own record lists a doubt.", "r²SCAN": 17.26}]}, {"quantity": "the potential energy at the step with the greatest force on the projectile, in eV", "methods_and_checks": ["Single points in VASP on structures from one r²SCAN trajectory for each member, counted from the slab at rest and the projectile far away. All the methods share those structures, and what an impact leaves is partly chance, so their agreement doesn't make a jump between members a trend. No such energy has been checked against a measurement."], "members": [{"member": "15 eV", "note": "Its own record lists a doubt.", "r²SCAN": 8.29, "r²SCAN+rVV10": 8.0, "PBEsol": 7.38, "RPBE": 9.22}, {"member": "25 eV", "note": "Its own record lists a doubt.", "r²SCAN": 11.76, "r²SCAN+rVV10": 11.47, "PBEsol": 10.72, "RPBE": 12.68}, {"member": "50 eV", "note": "Its own record lists a doubt.", "r²SCAN": 20.41, "r²SCAN+rVV10": 20.14, "PBEsol": 19.07, "RPBE": 21.22}], "agreement": {"margin": 0.2, "all methods": {"on_each_member's_sign": {"agree": 3, "disagree": 0}, "on_each_pair's_order": {"agree": 3, "disagree": 0}}, "r²SCAN+rVV10 against r²SCAN": {"on_each_member's_sign": {"agree": 3, "disagree": 0}, "on_each_pair's_order": {"agree": 3, "disagree": 0}, "mean_difference": -0.283, "mean_absolute_difference_as_percent_of_the_mean_size": 2.1, "mean_absolute_difference_in_changes_between_members_as_percent_of_their_mean_size": 0.2}, "PBEsol against r²SCAN": {"on_each_member's_sign": {"agree": 3, "disagree": 0}, "on_each_pair's_order": {"agree": 3, "disagree": 0}, "mean_difference": -1.1, "mean_absolute_difference_as_percent_of_the_mean_size": 8.1, "mean_absolute_difference_in_changes_between_members_as_percent_of_their_mean_size": 3.5}, "RPBE against r²SCAN": {"on_each_member's_sign": {"agree": 3, "disagree": 0}, "on_each_pair's_order": {"agree": 3, "disagree": 0}, "mean_difference": 0.887, "mean_absolute_difference_as_percent_of_the_mean_size": 6.6, "mean_absolute_difference_in_changes_between_members_as_percent_of_their_mean_size": 1.0}}}]}